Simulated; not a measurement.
{"formula": "Sb2Te3", "space_group": "C2/m", "property": "phonon spectrum", "method": {"name": "harmonic phonons by finite displacements in r²SCAN+rVV10", "program": "The DFT code for the forces and phonopy 4.13 for the interpolation, with our own scripts for the force constants and sums", "known_error": "In our tests of r²SCAN on insulators without moments, the highest optical frequency at Γ, without any longitudinal shift, was typically 1.3% from the measured one (91 crystals) and the entropy at 298 K 1.2% (62), with nine in ten within about 6 and 4%, but one soft polar mode was 30% too low."}, "notes": ["The force constants are from frozen waves at 6 distinct wavevectors, on a superlattice that is at least 8 Å across. One 10.5 Å across wasn't run, since it might have passed our limits on one calculation's memory, time or number of runs.", "The LO–TO splitting is from Born charges and ε∞ found by perturbation theory with r²SCAN.", "The optical frequencies at Γ are without the shift of the longitudinal modes.", "The sums over the modes are given whether or not the crystal survives to each temperature, and leave out anharmonicity and thermal expansion.", "An instability between the calculated wavevectors could be missed, as could a weak one to a uniform strain.", "The Debye temperature is that of a Debye spectrum with the same mean frequency, and can lie far from the usual one, which rests on the sound waves.", "The dispersion's lines are in the reciprocal axes of the conventional cell, and run from Γ up to the wave that doubles the primitive cell. A point with * is interpolated, which is least sure for the lowest branches, and can make a real mode imaginary. At ζ = 0 the longitudinal modes have their shift for that direction. On a superlattice under 10 Å across, a low mode with * can be off by half or more, as one was in our test of HfVGe. Here the interpolation may well make the lowest modes too soft.", "Wavevectors q are in the reciprocal axes of the conventional cell.", "The values leave out spin–orbit coupling.", "The remaining notes are on the crystal's structure and ground state.", "Without spin–orbit coupling, a narrow gap in r²SCAN+rVV10 of a compound of Sb, Te, Hg or Tl can be too wide as well as too narrow.", "With spin–orbit coupling a gap in r²SCAN+rVV10 is usually too narrow, so it needn't be nearer the real one than the gap without."], "caution": "Some of these results are doubtful; see the notes after them.", "values": {"has_imaginary_modes": null, "highest_frequency_cm-1": 174, "optical_frequencies_at_gamma_cm-1": [31, 34, 36, 40, 41, 42, 55, 62, 73, 74, 75, 79, 88, 91, 96, 96, 100, 120, 121, 129, 130, 151, 151, 158, 161, 172, 172], "highest_longitudinal_frequency_at_gamma_cm-1": 173, "frequencies_at_zone_boundary_cm-1": {"q = (1, 0, 1/2)": [3, 10, 32, 32, 35, 38, 46, 46, 46, 57, 62, 70, 71, 77, 81, 87, 91, 95, 100, 100, 119, 121, 126, 130, 157, 158, 160, 163, 167, 172], "q = (0, 0, 1/2)": [13, 18, 25, 31, 32, 37, 37, 40, 47, 60, 60, 67, 73, 81, 85, 88, 92, 93, 100, 101, 120, 120, 130, 142, 150, 153, 158, 161, 172, 173], "q = (1, 0, 0)": [14, 28, 31, 36, 37, 40, 44, 45, 45, 60, 60, 66, 74, 79, 86, 87, 90, 92, 102, 103, 120, 120, 130, 135, 157, 158, 162, 163, 164, 171], "q = (1/2, 1/2, 1/2)": [39, 40, 45, 45, 52, 54, 56, 58, 60, 62, 63, 71, 76, 78, 88, 93, 93, 94, 103, 104, 112, 115, 124, 128, 139, 144, 156, 156, 162, 164], "q = (1/2, 1/2, 0)": [39, 39, 45, 46, 49, 57, 58, 59, 59, 61, 63, 70, 76, 78, 88, 93, 93, 95, 103, 105, 113, 113, 124, 128, 137, 146, 156, 156, 162, 163]}, "dispersion_cm-1": {"(ζ, 0, 0)": {"ζ = 0": [0, 0, 0, 31, 34, 35, 40, 42, 47, 56, 62, 74, 74, 75, 79, 88, 91, 96, 100, 103, 120, 121, 130, 137, 151, 158, 161, 161, 172, 172], "ζ = 1/2*": [13, 19, 23, 30, 34, 38, 40, 46, 47, 57, 62, 69, 76, 79, 80, 87, 90, 94, 101, 103, 120, 121, 130, 136, 154, 158, 160, 162, 169, 172], "ζ = 1": [14, 28, 31, 36, 37, 40, 44, 45, 45, 60, 60, 66, 74, 79, 86, 87, 90, 92, 102, 103, 120, 120, 130, 135, 157, 158, 162, 163, 164, 171]}, "(0, ζ, 0)": {"ζ = 0": [0, 0, 0, 31, 34, 40, 41, 42, 45, 55, 62, 73, 74, 79, 88, 91, 95, 96, 100, 114, 120, 129, 130, 143, 151, 151, 158, 161, 172, 172], "ζ = 1/2*": [37, 39, 45, 46, 51, 56, 57, 57, 58, 63, 65, 71, 74, 79, 89, 91, 93, 94, 103, 106, 110, 117, 125, 126, 137, 146, 156, 156, 163, 163], "ζ = 1": [14, 28, 31, 36, 37, 40, 44, 45, 45, 60, 60, 66, 74, 79, 86, 87, 90, 92, 102, 103, 120, 120, 130, 135, 157, 158, 162, 163, 164, 171]}, "(0, 0, ζ)": {"ζ = 0": [0, 0, 0, 31, 34, 35, 40, 41, 42, 55, 62, 73, 74, 75, 79, 88, 91, 96, 100, 100, 120, 121, 130, 140, 151, 151, 159, 161, 172, 173], "ζ = 1/4*": [9, 13, 16, 31, 32, 37, 39, 42, 44, 56, 61, 71, 74, 80, 80, 88, 91, 94, 100, 101, 120, 121, 130, 141, 150, 152, 159, 161, 172, 173], "ζ = 1/2": [13, 18, 25, 31, 32, 37, 37, 40, 47, 60, 60, 67, 73, 81, 85, 88, 92, 93, 100, 101, 120, 120, 130, 142, 150, 153, 158, 161, 172, 173]}}, "density_of_states": {"bin_width_cm-1": 10, "percent_of_modes": [0, 1, 3, 8, 8, 10, 9, 8, 5, 9, 5, 5, 6, 4, 3, 8, 7, 1]}, "mean_frequency_cm-1": 92, "mean_frequency_by_element_cm-1": {"Sb": 94, "Te": 90}, "debye_temperature_of_the_mean_frequency_K": 176, "widest_gap_cm-1": 0, "zero_point_energy_meV_per_atom": 17.0, "vibrational_free_energy_meV_per_atom": {"50 K": 15, "100 K": 6, "200 K": -27, "298 K": -72, "600 K": -255, "1000 K": -558}, "vibrational_entropy_J_per_K_mol_atoms": {"50 K": 10.7, "100 K": 23.4, "200 K": 39.2, "298 K": 48.8, "600 K": 66.1, "1000 K": 78.8}, "isochoric_heat_capacity_J_per_K_mol_atoms": {"50 K": 14.7, "100 K": 21.2, "200 K": 23.9, "298 K": 24.5, "600 K": 24.8, "1000 K": 24.9}, "isochoric_specific_heat_at_298_K_J_per_g_K": 0.195, "mean_on_site_force_constant_N_per_m": {"Sb": 80, "Te": 73}, "rms_displacement_along_one_axis_at_298_K_Å": null, "rms_displacement_along_one_axis_at_0_K_Å": null, "rms_displacement_by_axis_at_298_K_Å": null}, "measured": ["Measured on Sb2Te3 (phase not stated): Debye temperature 160 K (80 K).", "Measured on Sb2Te3 (trigonal, R-3m): Debye temperature 160 K (80 K).", "Measured on Sb2Te3 (R-3m): Debye temperature 160 K.", "Measured on Sb2Te3 (R-3m): heat capacity 120 J/(mol K) (single crystal, 300 K, relaxation calorimetry).", "Measured on Sb2Te3 (R-3m): heat capacity 25 J/(K·mol of atoms) (single crystal, 300 K, relaxation calorimetry).", "Measured on Sb2Te3 (R-3m): heat capacity 128.7 J/(mol K) (298.15 K).", "Measured on Sb2Te3 (rhombohedral, R-3m): highest zone-centre phonon 165 cm⁻¹ (Raman spectroscopy).", "Measured on Sb2Te3 (R-3m): standard entropy 246.4 J/(mol K) (298.15 K).", "Measured on Sb2Te3 (R-3m): standard entropy 58.8 cal/(mol K), or 49.2 J/(K·mol of atoms) (298 K).", "Measured on Sb2Te3 (R-3m): standard entropy 58.8 cal/(mol K) (298 K)."], "structure": {"cell": {"a": 15.457, "b": 4.247, "c": 10.175, "beta": 95.4}, "sites": [["Sb", "4i", 0.0185, 0, 0.2855], ["Sb", "4i", 0.2352, 0, 0.6837], ["Te", "4i", 0.1698, 0, 0.1454], ["Te", "4i", 0.3638, 0, 0.5035], ["Te", "4i", 0.427, 0, 0.1381]], "relaxed_in": "r²SCAN+rVV10", "starting_structure": "a calculated one from the Materials Project"}, "ground_state": {"method": "r²SCAN+rVV10", "program": "dft", "energy_above_hull_meV_per_atom": 41, "magnetic_order": "none"}, "notes_on_the_results": {"notes": ["No mode is imaginary at the wavevectors that were calculated. Between them the interpolation dips to 9i cm⁻¹ in a few modes, which is probably its own error. Calculated directly at q = (2/3, 0, −1/3), where it gave 8i, the lowest mode is 4 cm⁻¹.", "The mode of 3 cm⁻¹ at q = (1, 0, 1/2) is within the calculation's noise of zero, and so might be imaginary.", "The zone's boundary is listed only where a wave doubles the cell. The softest mode there has 51% of its kinetic energy on Sb and 49% on Te, and moves the atoms mostly along b. Sb moves furthest.", "The spectrum has no gap wider than 6 cm⁻¹.", "The displacements are unsettled and may be far off, and the sums at 50 to 200 K are less sure than the rest, since they rest on the longest waves, which the interpolation makes too soft.", "The remaining notes are on the crystal's structure and ground state.", "The crystal lies 41 meV per atom above another structure of this formula, a measured one (COD 9007590) in space group R-3m, whose strongest bonds, judged by their lengths, form layers."]}, "run_times": {"this_property": ["r²SCAN+rVV10 single point, 104 runs: from 11 s (10 atoms, 192 k-points) to 4.0 min (30 atoms, 80 k-points) on 16 vCPUs, summing to 1.7 h.", "r²SCAN DFPT permittivity and Born charges with their ground state (10 atoms, 120 k-points, 360-point k-mesh for the density and further k-points of its own for the field's response): 5.9 min on 16 vCPUs (AMD EPYC).", "phonopy, phonon spectrum and thermal properties from given force constants (10 atoms): 3 s on 4 vCPUs (AMD EPYC).", "phonopy, phonon density of states from given force constants (10 atoms): 2 s on 4 vCPUs (AMD EPYC).", "phonopy, phonon dispersion from given force constants (10 atoms): 1 s on 4 vCPUs (AMD EPYC).", "Together these used 29 vCPU-hours."]}}